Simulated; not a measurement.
{"formula": "Y3Sb2Se", "space_group": "Immm", "property": "plasma frequency and Fermi velocity", "method": {"name": "r²SCAN+rVV10", "program": "The DFT code and BoltzTraP2 26.3.1", "known_error": "In our tests on 28 metals, its plasma frequencies missed the measured ones by 13% in the median and were mostly too high, most of all in the magnets Fe and FeSn, at 1.7 and 2.6 times the measured."}, "notes": ["BoltzTraP2 interpolated the bands from 560 irreducible k-points. The sums over the Fermi surface are at 300 K, without spin–orbit coupling. The plasma frequency is Drude's, unscreened. All electrons are taken to have one mean free path λ, which isn't calculated. Correlations that make electrons heavier are left out."], "values": {"plasma_frequency_eV": 3.87, "rms_fermi_velocity_1e5_m_per_s": 7.54, "resistivity_times_mean_free_path_1e-16_ohm_m2": 25.1, "lowest_plasma_frequency_eV": 3.65, "highest_plasma_frequency_eV": 4.09, "resistivity_times_mean_free_path_along_best_axis_1e-16_ohm_m2": 23.2, "resistivity_times_mean_free_path_along_worst_axis_1e-16_ohm_m2": 28.0}, "structure": {"cell": {"a": 4.276, "b": 6.056, "c": 12.797}, "sites": [["Y", "2a", 0, 0, 0], ["Y", "4i", 0, 0, 0.3382], ["Sb", "4j", 0.5, 0, 0.1683], ["Se", "2d", 0.5, 0, 0.5]], "relaxed_in": "r²SCAN+rVV10", "starting_structure": "a calculated one from the Open Quantum Materials Database"}, "ground_state": {"method": "r²SCAN+rVV10", "program": "dft", "energy_above_hull_meV_per_atom": 0, "magnetic_order": "none"}, "notes_on_the_results": {"notes": ["The plasma frequency is 4.09 eV along b, 3.86 along c and 3.65 along a, with a root mean square of 3.87. On their own k-mesh, these sums have 0.28 states per eV and atom at the Fermi level.", "The resistivity times λ is 23.2 × 10⁻¹⁶ Ω m² along b, 24.7 along c and 28.0 along a, with a harmonic mean of 25.1."]}, "run_times": {"this_property": ["r²SCAN+rVV10 single point with band energies (6 atoms, 243 k-points, bands at 93 k-points): 14 s on 4 vCPUs (AMD EPYC).", "r²SCAN+rVV10 single point with band energies, 4 runs (6 atoms, 243 k-points): from 10 s (bands at 210 k-points) to 13 s (bands at 320 k-points) on 16 vCPUs (AMD EPYC), summing to 46 s.", "BoltzTraP2, band interpolation and Boltzmann transport, 3 runs (6 atoms, 3 bands): from 6 s (93 irreducible k-points) to 6 s (560 irreducible k-points) on 4 vCPUs (AMD EPYC), summing to 18 s.", "Together these used 14 vCPU-minutes."]}}